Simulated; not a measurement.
{"formula": "Nb6FeIr", "space_group": "Pm-3", "property": "electric field gradients and quadrupole couplings", "method": {"name": "r²SCAN", "program": "dft", "known_error": "In our tests on 74 crystals, none a known magnet or with a U, 83 quadrupole couplings lay typically 10% from the measured ones, but small ones can be far off, and in four salts with nearly degenerate d orbitals Fe's Mössbauer splittings were mostly 1.6 to 3 times too large."}, "notes": ["The gradients are for atoms at rest. Vzz is the tensor's principal value of largest size. A coupling is the size of eQVzz/h, for the isotope's tabulated quadrupole moment Q (Stone, IAEA, INDC(NDS)-0833, 2021).", "Spin–orbit coupling is left out, which can move the gradients at and beside Ir. In our tests it moved some heavy elements' by next to nothing, and Bi's in Bi₂Se₃ by over half.", "The gradients are those of the magnetic state, whose order, uneven filling of the orbitals or slight distortion can give a site a gradient or an asymmetry that the structure's symmetry forbids. Where it makes a site's atoms differ, the largest is given. An NQR line leaves out the hyperfine field of that order, which would split it.", "The remaining notes are on the crystal's structure and ground state.", "r²SCAN puts the magnetic metals Cr, Fe and Co too low in energy beside many of their compounds, so one that has been made can seem unstable, most of all where that element is among its competing phases.", "r²SCAN can give a metal moments that are too large, or that the real one lacks, and can choose the wrong order."], "structure": {"cell": {"a": 5.129}, "sites": [["Nb", "6f", 0.2492, 0, 0.5], ["Fe", "1a", 0, 0, 0], ["Ir", "1b", 0.5, 0.5, 0.5]], "relaxed_in": "r²SCAN", "starting_structure": "a calculated one, made by putting other elements into a structure from the Materials Project or the Crystallography Open Database and relaxing it with the learned potential PET-OMat"}, "values": {"sites": {"Nb": {"Vzz_1e21_V_per_m2": 11.4, "asymmetry": 0.24, "Vzz_axis": "along ⟨100⟩ (towards a neighbouring Nb)", "isotope": "93Nb", "quadrupole_coupling_size_MHz": 88.6, "highest_NQR_line_MHz": 14.7}, "Fe": {"Vzz_1e21_V_per_m2": 0.0}, "Ir": {"Vzz_1e21_V_per_m2": 0.0}}}, "ground_state": {"method": "r²SCAN", "program": "dft", "energy_above_hull_meV_per_atom": 11, "magnetic_order": "antiferromagnetic"}, "notes_on_the_results": {"notes": ["By Löwdin's projections, Nb's d orbitals hold 4.37 electrons, and dxy + dx²−y² − (dxz + dyz)/2 − dz² is −0.32, with z along the axis of Vzz. These counts move charge from anions to cations, so they compare only between sites with like neighbours, and to about 0.03 electron. A positive imbalance makes Vzz more positive, but uneven p orbitals, which aren't counted, often outweigh it."]}, "run_times": {"this_property": ["r²SCAN single point with electric field gradients, 2 runs (16 atoms, spin-polarised): 19 s (7×7×7 k-mesh) and 24 s (9×9×9 k-mesh) on 16 vCPUs (AMD EPYC).", "r²SCAN single point (16 atoms, 7×7×7 k-mesh, spin-polarised): 19 s on 16 vCPUs (AMD EPYC).", "Together these used 17 vCPU-minutes."]}}